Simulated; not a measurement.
{"formula": "BaRh3", "space_group": "R-3m", "property": "Bader charges", "method": {"name": "r²SCAN, with Bader's analysis of the density", "program": "our DFT code", "known_error": "In our tests on over 100 crystals, our DFT code's and VASP's mean charges of an element differed by 0.01 e in the median, and by about 0.3 e at most, in perchlorates, where our DFT code's match a calculation with all the electrons."}, "notes": ["Sites are numbered by element in the order of the structure's list, and are given only where an element's atoms differ by 0.05 e or more.", "A Bader charge is not an oxidation state: in a salt it's usually smaller, and in an alloy it also counts how the atoms share the space.", "Our own script averages the atoms' charges, and gives any maximum of the density on a bond between two like atoms of a non-metal or metalloid to those atoms.", "Electrons between the atoms, as in an electride, count as an atom's unless the density has a maximum there."], "structure": {"cell": {"a": 5.514, "c": 26.433}, "sites": [["Ba", "3a", 0, 0, 0], ["Ba", "6c", 0, 0, 0.1405], ["Rh", "3b", 0, 0, 0.5], ["Rh", "6c", 0, 0, 0.3301], ["Rh", "18h", 0.16, 0.84, 0.4113]], "relaxed_in": "r²SCAN", "starting_structure": "a calculated one from the Alexandria database"}, "values": {"mean_charges_e": {"Ba": 1.16, "Rh": -0.39}, "charges_of_unlike_sites_e": {"Ba1": 1.22, "Ba2": 1.12, "Rh1": -0.57, "Rh2": -0.17, "Rh3": -0.42}, "mean_basin_volumes_Å3": {"Ba": 22.1, "Rh": 18.4}}, "ground_state": {"method": "r²SCAN", "program": "our DFT code", "energy_above_hull_meV_per_atom": 73, "magnetic_order": "none"}, "run_times": {"this_property": ["Our DFT code, r²SCAN single point with Bader charges (12 atoms, 500 k-points): 43 s on 4 vCPUs (Intel Xeon)."]}}